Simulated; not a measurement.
{"formula": "Sr2InSnO6", "space_group": "P2_1/c", "property": "magnetic moments under pressure", "method": {"name": "r²SCAN, from cells of slightly less and more volume with the shape and atoms relaxed, at 0 K", "program": "dft", "known_error": "In our tests of r²SCAN on three strongly magnetic metals, the net moment's fall with pressure was within 12% of the measured one in two of them, but three times too small in YFe₂, and in 29 crystals whose d ln m/d ln V was 1 or more, another meta-GGA found no magnetic order in half, and typically differed by a factor of two in the rest."}, "notes": ["The values leave out spin–orbit coupling.", "The remaining notes are on the crystal's structure and ground state.", "r²SCAN can give a metal moments that are too large, or that the real one lacks, and can choose the wrong order."], "caution": "The crystal's structure or ground state is in some doubt; see the notes after the results.", "values": {"log_moment_slope_with_log_volume": 0.05, "hydrostatic_bulk_modulus_GPa": 131}, "structure": {"cell": {"a": 5.821, "b": 5.791, "c": 10.021, "beta": 125.23}, "sites": [["Sr", "4e", 0.2417, 0.0327, 0.7489], ["In", "2a", 0, 0, 0], ["Sn", "2d", 0.5, 0, 0.5], ["O", "4e", 0.1808, 0.2102, 0.46], ["O", "4e", 0.2475, 0.7221, 0.457], ["O", "4e", 0.3334, 0.0199, 0.2556]], "relaxed_in": "r²SCAN", "starting_structure": "a calculated one from the Alexandria database"}, "ground_state": {"method": "r²SCAN", "program": "dft", "energy_above_hull_meV_per_atom": 104, "magnetic_order": "ferromagnetic"}, "notes_on_the_results": {"notes": ["With 2% less and more volume (steps of 0.02 in ln V), and the shape and atoms relaxed, in the same magnetic order, the pressure changes by +2.73 and −2.50 GPa, which is a bulk modulus of 131 GPa. Each 1% of volume changes a by 0.22%, b by 0.44% and c by 0.27%, and the angles too.", "The integral of the spin density's size, which is 0.12 μB per atom, changes by −0.09% when squeezed and by +0.12% when stretched, so d ln m/d ln V is 0.05. The net moment doesn't change.", "The remaining notes are on the crystal's structure and ground state.", "The crystal's carriers and moments are those of holes in its anions' p bands. A functional without exact exchange spreads such holes too far, and so can a hybrid on the same symmetric structure. A real crystal would probably trap them, on single anions or in bonds between two, and not be a magnetic metal."]}, "run_times": {"this_property": ["r²SCAN relaxation in a fixed cell, 7 runs (20 atoms, 350 k-points, spin-polarised): from 51 s to 91 s (both of those: 2 steps) on 16 vCPUs (AMD EPYC), summing to 8.4 min."]}}